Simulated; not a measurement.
{"formula": "NbSi2", "space_group": "P6_222", "property": "electron–phonon coupling and superconductivity", "method": {"name": "Harmonic phonons and their coupling to the electrons by linear response in r²SCAN, without spin–orbit coupling, and then the isotropic Eliashberg equations, with an assumed μ* of 0.13, the conventional value (arXiv:cond-mat/9604124), which we take at the phonons' root mean square energy", "program": "dft", "known_error": "In our tests on 39 superconductors it gave 0.3 to 5.5 times the measured transition temperature, and typically 1.3 times, on 20 its λ was typically 1.5 times the value inferred from experiment, and a few metals that hardly superconduct, or don't, got transitions of up to 12 K."}, "notes": ["The mesh of phonons stands for a supercell 13 Å wide. The electrons' smearing of 0.4 eV, with which the phonons were calculated, can hide a weak charge-density wave.", "A transition temperature of zero means that none was found down to 0.1 K.", "Our own script gets the gap at 0 K, which is Δ and not 2Δ, from the isotropic transition by Mitrović's fit, the coherence length from that gap, and the penetration depth from λ and the plasma energy, as means over directions for a crystal without defects."], "caution": "Some of these results are doubtful; see the notes after them.", "values": {"electron_phonon_coupling_lambda": 0.36, "lambda_by_the_element_that_moves": {"Nb": 0.16, "Si": 0.21}, "three_lowest_branches_share_of_lambda_percent": 23, "most_strongly_coupled_share_of_the_zone_that_gives_half_of_lambda_percent": 40, "superconducting_temperature_K": 0.22, "superconducting_temperature_at_other_mu_star_K": {"0.10": 0.67, "0.16": 0}, "superconducting_temperature_anisotropic_K": 0.24, "superconducting_temperature_by_mcmillans_formula_K": 0.25, "superconducting_temperature_by_allen_and_dynes_formula_K": 0.25, "superconducting_gap_meV": 0.034, "london_penetration_depth_nm": 66, "coherence_length_nm": 2100, "sommerfeld_coefficient_with_phonon_enhancement_mJ_per_K2_per_mol_of_formula_units": 3.1, "states_of_both_spins_at_fermi_level_per_eV_per_atom": 0.33, "plasma_energy_eV": 3.5, "root_mean_square_fermi_speed_1e6_m_per_s": 0.45, "coupling_weighted_logarithmic_mean_phonon_energy_meV": 29, "coupling_weighted_root_mean_square_phonon_energy_meV": 32, "lambda_times_mean_square_phonon_energy_meV2": 370, "phonon_energy_below_which_half_of_lambda_lies_meV": 28, "highest_phonon_energy_meV": 51}, "measured": ["The measured superconducting critical temperature is 0.13 K (quoted by Roelofs et al., arXiv:2610.05210, 2026).", "Measured: Sommerfeld coefficient 1.15 mJ/(K²·mol of atoms) (low-temperature specific heat).", "Measured: plasma energy 2.3 eV (optical).", "Measured: plasma energy 2.3 eV (Drude fit to optical constants).", "Measured: superconducting temperature 0.13 K."], "structure": {"cell": {"a": 4.796, "c": 6.579}, "sites": [["Nb", "3c", 0.5, 0, 0], ["Si", "6i", 0.1584, 0.3168, 0]], "relaxed_in": "r²SCAN", "starting_structure": "a measured one from the Crystallography Open Database"}, "ground_state": {"method": "r²SCAN", "program": "dft", "energy_above_hull_meV_per_atom": 0, "magnetic_order": "none"}, "notes_on_the_results": {"notes": ["The anisotropic transition temperature is from equations that let the gap vary over the Fermi surface, and follow the density of states away from the Fermi level. At a quarter of that temperature, the middle 90% of the states at the Fermi level have gaps of 0.030 to 0.041 meV, a spread of 31% of their mean. With a transition under 1 K, that spread is unsure, and isn't among the values.", "With an eighth of the points on the mesh for the Fermi surface, λ comes out 2% higher, and the transition within 0.1 K. The full mesh's density of states is within 3% of the converged one. The phonons' own mesh wasn't refined. The phonons were calculated directly at only some of the wavevectors that would double the primitive cell, so an instability there could be missed. They are only interpolated at q = (0.5, 0, 0) and q = (0.5, 0, 0.5) in the reciprocal axes of the cell that is given."]}, "run_times": {"this_property": ["r²SCAN single point, 2 runs (9 atoms): 5 s (100 k-points) and 12 s (968 k-points) on 4 vCPUs (AMD EPYC).", "r²SCAN relaxation (9 atoms, 384 k-points, 2 steps): 10 s on 4 vCPUs (AMD EPYC).", "r²SCAN DFPT electron–phonon coupling with its ground state, Boltzmann resistivity and Eliashberg equations (9 atoms, 486 k-points, 18-point q-mesh, 9,216-point fine k- and q-mesh): 43 min on 60 vCPUs (Intel Xeon).", "Together these used 43 vCPU-hours."]}}